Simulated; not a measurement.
{"formula": "SrPdN", "space_group": "P4_2/mmc", "property": "relaxed structure and formation energy", "method": {"name": "r²SCAN", "program": "dft", "known_error": "On compounds other than oxides and halides in our tests, it missed measured formation enthalpies by 0.06 eV per atom and volumes by 1.6% on average. Its competing phases and elements may have used any of our builds. Put on one zero, their energies agreed within 0.13 meV per atom in nine of ten, but about one magnetic run in fifty ended in another state."}, "notes": ["A learned potential took the relaxation's first steps, and DFT finished it. No distortion of lower symmetry was looked for, except any that an order of spins or orbitals brings, so the crystal may be unstable against one.", "The hull is built from a list of measured and predicted phases of these elements, in the same method. Most of those were relaxed by a learned potential and then loosely by DFT, which in a few left the potential's cell as it was.", "In our tests the cohesive energies of 22 transition metals missed by 0.4 eV per atom on average, and a compound carries its elements' errors in proportion.", "The states at the Fermi level are averaged over about 0.1 eV.", "The formation energy is relative to fcc Sr (ferromagnetic in r²SCAN, unlike the real metal; the moments lower that metal by about 8 meV per Sr atom), fcc Pd (ferromagnetic in r²SCAN, unlike the real metal; the moments lower that metal by about 10 meV per Pd atom) and N₂ molecules.", "Our list of phases has no other structure of this formula, so none was compared."], "values": {"formation_energy_eV_per_atom": -0.596, "energy_above_hull_meV_per_atom": 62, "cohesive_energy_eV_per_atom": 4.16, "band_gap_eV": 0.0, "states_at_fermi_level_per_eV_per_atom": 0.4, "unenhanced_sommerfeld_coefficient_mJ_per_K2_per_mol_of_atoms": 0.94, "density_g_per_cm3": 6.15, "volume_Å3_per_atom": 18.72, "magnetic_order": "none", "dimensions_of_bonding": 3, "is_polar": false, "nearest_neighbours_Å": {"Pd–N": 1.93, "Sr–N": 2.69}, "neighbours": {"Sr": "4 N at 2.69 Å and 8 Pd at 3.32 Å [SrN₄ tetrahedron, angles 92 to 119°]", "Pd": "2 N at 1.93 Å (180° apart) and 8 Sr at 3.32 Å", "N": "2 Pd at 1.93 Å (180° apart) and 4 Sr at 2.69 Å [NPd₂Sr₄ octahedron]"}, "shortest_distances_of_other_pairs_Å": {"Sr–Sr": 3.75, "Pd–Pd": 3.75}, "lowest_mixture_of_other_formulas": [{"formula": "SrN2", "space_group": "I4/mmm", "share_of_atoms": 0.5, "formation_energy_eV_per_atom": -0.654, "structure_is_from": "the Materials Project"}, {"formula": "SrPd2", "space_group": "Fd-3m", "share_of_atoms": 0.5, "formation_energy_eV_per_atom": -0.661, "structure_is_from": "the Materials Project"}], "energy_above_that_mixture_meV_per_atom": 62}, "structure": {"cell": {"a": 3.87, "c": 7.501}, "sites": [["Sr", "2e", 0, 0, 0.25], ["Pd", "2b", 0.5, 0.5, 0], ["N", "2c", 0, 0.5, 0]], "relaxed_in": "r²SCAN", "before_relaxation": {"source": "a calculated one from the Alexandria database", "space_group": "P4_2/mmc", "cell": {"a": 3.905, "c": 7.562}, "sites": [["Sr", "2e", 0, 0, 0.25], ["Pd", "2b", 0.5, 0.5, 0], ["N", "2c", 0, 0.5, 0]]}}, "notes_on_the_results": {"notes": ["Through its 4 N, Sr shares edges with 2 Sr, and corners with 8 Sr (Sr–N–Sr 92 to 180°). That count leaves out Pd.", "No lower state came from starting with parallel or opposed spins. The first, coarse run had moments, which died in the relaxation."]}, "run_times": {"relaxation_and_ground_state": ["The learned potential PET-MAD, first guess at the structure, which DFT may not use (6 atoms): 16 s on 4 vCPUs (AMD EPYC).", "r²SCAN single point, 11 runs: from 5 s (6 atoms, 384 k-points, light settings) to 13 s (12 atoms, 150 k-points, spin-polarised, light settings) on 4 vCPUs (AMD EPYC), summing to 1.7 min.", "r²SCAN single point, 2 runs (12 atoms, 192 k-points, spin-polarised, light settings): 9 to 10 s each on 16 vCPUs (AMD EPYC).", "r²SCAN relaxation, 3 runs (6 atoms, 4 steps): from 8 s (810 k-points) to 9 s (384 k-points, spin-polarised) on 16 vCPUs (AMD EPYC), summing to 26 s.", "r²SCAN single point with band energies (6 atoms, 384 k-points, bands at 175 k-points): 10 s on 4 vCPUs (AMD EPYC).", "Together these used 20 vCPU-minutes."]}}